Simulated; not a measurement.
{"formula": "Ca2Ag5", "space_group": "Ibam", "property": "plasma frequency and Fermi velocity", "method": {"name": "r²SCAN", "program": "The DFT code and BoltzTraP2 26.3.1", "known_error": "In our tests on 28 metals, its plasma frequencies missed the measured ones by 13% in the median and were mostly too high, most of all in the magnets Fe and FeSn, at 1.7 and 2.6 times the measured."}, "notes": ["BoltzTraP2 interpolated the bands from 2189 irreducible k-points. The sums over the Fermi surface are at 300 K, without spin–orbit coupling. The plasma frequency is Drude's, unscreened. All electrons are taken to have one mean free path λ, which isn't calculated. Correlations that make electrons heavier are left out."], "structure": {"cell": {"a": 7.71, "b": 12.896, "c": 6.118}, "sites": [["Ca", "8j", 0.1882, 0.396, 0], ["Ag", "4a", 0, 0, 0.25], ["Ag", "8g", 0, 0.2226, 0.25], ["Ag", "8j", 0.228, 0.6397, 0]], "relaxed_in": "r²SCAN", "starting_structure": "a calculated one from the Alexandria database"}, "values": {"plasma_frequency_eV": 4.4, "rms_fermi_velocity_1e5_m_per_s": 6.4, "resistivity_times_mean_free_path_1e-16_ohm_m2": 17.2, "lowest_plasma_frequency_eV": 4.17, "highest_plasma_frequency_eV": 4.74, "resistivity_times_mean_free_path_along_best_axis_1e-16_ohm_m2": 15.6, "resistivity_times_mean_free_path_along_worst_axis_1e-16_ohm_m2": 18.3}, "ground_state": {"method": "r²SCAN", "program": "dft", "energy_above_hull_meV_per_atom": 45, "magnetic_order": "none"}, "notes_on_the_results": {"notes": ["The plasma frequency is 4.74 eV along a, 4.27 along c and 4.17 along b, with a root mean square of 4.40. On their own k-mesh, these sums have 0.39 states per eV and atom at the Fermi level.", "The resistivity times λ is 15.6 × 10⁻¹⁶ Ω m² along a, 18.1 along b and 18.3 along c, with a harmonic mean of 17.2."]}, "run_times": {"this_property": ["r²SCAN single point with band energies, 13 runs (14 atoms, 135 k-points): from 15 s (bands at 313 k-points) to 88 s (bands at 320 k-points) on 16 vCPUs, summing to 7.6 min.", "BoltzTraP2, band interpolation and Boltzmann transport, 5 runs (14 atoms, 8 bands): from 5 s (51 irreducible k-points) to 39 s (2,189 irreducible k-points) on 4 vCPUs (AMD EPYC), summing to 72 s.", "Together these used 2.1 vCPU-hours."]}}